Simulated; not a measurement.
{"formula": "H2SO5", "space_group": "Pbca", "property": "orbital make-up of the electronic states", "method": {"name": "r²SCAN+rVV10, with Löwdin's projections of the states", "program": "our DFT code", "known_error": "In our tests on 61 crystals, our DFT code and VASP agreed within 0.05 eV on a centre and 1 point on a share nine times in ten, but another choice of orbitals often changes a share by 10 to 60% of itself, and typically moves a centre by 0.1 eV, or by 0.3 for an early metal's d and 0.7 for a metal's p."}, "notes": ["Our DFT code projects the states on free atoms' orbitals, made orthogonal by Löwdin's method, and our own script averages over energy, so counts and shares are approximate.", "A shell's centre is the mean energy of the middle 80% of its filled states, over all its element's atoms, and its marks are the means around their 10% and 90% points. Its count includes its share of the bonds, so a formally empty shell has one too.", "What a shell has below the lowest energy that is counted, as in the 2s bands of N, O and F, is left out, so its count can be short.", "Energies are from the valence-band top, and states are counted down to −12 eV. A shell may have gaps between its marks, so its centre is a mean and needn't be a level. Weight in a distant band can pull a mark far out, and the centre too.", "The shares of the highest filled and the lowest empty state are means over any states that are degenerate with them. Those within 0.3 eV can differ, since a flatter band nearby can outweigh that state.", "The rest of the states lies in shells that aren't named, such as most elements' outer s, or in no orbital, as between the atoms.", "The remaining notes are on the crystal's structure and ground state.", "In a crystal of molecules, the gap in r²SCAN+rVV10 was typically 35 to 45% narrower than by G₀W₀ in our tests."], "structure": {"cell": {"a": 6.231, "b": 13.862, "c": 7.542}, "sites": [["H", "8c", 0.1634, 0.0771, 0.0864], ["H", "8c", 0.2073, 0.2325, 0.1289], ["S", "8c", 0.2293, 0.1177, 0.5636], ["O", "8c", 0.0253, 0.1193, 0.4791], ["O", "8c", 0.1048, 0.14, 0.0452], ["O", "8c", 0.1148, 0.6335, 0.3936], ["O", "8c", 0.1974, 0.5362, 0.6629], ["O", "8c", 0.2291, 0.7058, 0.6805]], "relaxed_in": "r²SCAN+rVV10", "starting_structure": "a calculated one from the Materials Project"}, "values": {"filled_shells": {"H 1s": {"electrons_per_atom": 0.4, "centre_eV": -7.6, "lower_mark_eV": -10.0, "upper_mark_eV": -3.0}, "S 3p": {"electrons_per_atom": 1.3, "centre_eV": -6.11, "lower_mark_eV": -8.9, "upper_mark_eV": -2.5}, "O 2p": {"electrons_per_atom": 4.6, "centre_eV": -3.11, "lower_mark_eV": -7.6, "upper_mark_eV": -0.5}}, "shares_within_0.3_eV_of_the_valence_band_top_percent": {"O 2p": 98, "the rest": 2}, "shares_within_0.3_eV_of_the_conduction_band_bottom_percent": {"O 2p": 79, "S 3p": 3, "H 1s": 1, "the rest": 17}, "shares_of_the_highest_filled_state_percent": {"O 2p": 98, "the rest": 2}, "shares_of_the_lowest_empty_state_percent": {"O 2p": 75, "S 3p": 3, "H 1s": 3, "the rest": 19}}, "ground_state": {"method": "r²SCAN+rVV10", "program": "our DFT code", "energy_above_hull_meV_per_atom": 141, "magnetic_order": "none"}, "run_times": {"this_property": ["Our DFT code, r²SCAN+rVV10 single point with density of states (64 atoms, 48 k-points, 288-point k-mesh for the density of states): 2.1 min on 16 vCPUs (Intel Xeon)."]}}